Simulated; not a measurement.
{"case": "N in place of Ge or Si at the interface of Ge on Si(110)", "method": "The results below are calculated by density functional theory, and not measured. Each follows the name of its functional. The learned potential PET-MAD relaxed 183 starting structures. From its lowest, undistorted sites, forms found in other regions and displacements of the best, r²SCAN in our DFT code (PAW, 500 eV, Gaussian smearing of 0.1 eV) relaxed 49 to 0.02 eV/Å on a shifted 3×3 k-mesh, and gave the listed sites' values on 9×6. The cell keeps the clean superlattice's size. HSE06, also in our DFT code, ran on the whole cell at r²SCAN's structures. Its value is its difference from r²SCAN on 2×2, added to r²SCAN's. Taking that on 2×2 with another shift instead moves the energies and shifts that are given by up to 0.03 eV. Band edges are the bulk crystal's in the same functional, placed in the cell by the potential at its atoms. A site has spin only where a moment is given, but HSE06 also allows it on the others that have no wide gap. Nothing has spin–orbit coupling.", "check_against_measurements": "Eight partition energies, of B, P and As between Si or Ge and SiGe and of Be and Zn at junctions on GaAs and InP, were compared with values worked out from measured concentrations, after scaling to the measured alloy where that differed. r²SCAN had the preferred side right in all eight and missed them by 0.05 eV (root mean square), and HSE06 by 0.07 eV, against 0.12 eV for guessing no preference. Arsenic was tested only against Ge, and the values on Si are means over two ordered alloys, of which that with 25% Ge gave P no preference. No measurement tested the segregation energies to the interface itself, the shifts, the offsets, any interstitial, any other dopant or host, or any other sort of junction.", "numerical_checks": "In 13 cases at such junctions, r²SCAN single points in VASP came within 0.02 eV of our DFT code's for one segregation energy each and any shift, and a finer k-mesh moved those by up to 0.02 eV. A longer search found no lower site for that energy. In eight more, with Li, Na, Cu, Br, Tl, Pb, Sc and Cd, r²SCAN in VASP came within 0.03 eV.", "limits": "This is one ordered interface at 0 K, with one dopant atom in each cell. It has no steps, dislocations, vacancies, clusters or second phases, which can dominate a real sample, and nothing tests whether so much of the dopant would dissolve.", "interface": "Calculated figures here are r²SCAN's, unless another method is named. The cell is a coherent (110) superlattice of 27 Å of Si and 29 Å of Ge, in the diamond structure, at r²SCAN's lattice constant of Si (a = 5.444 Å). The Ge is compressed by 4.1% in the plane. In r²SCAN the clean cell has a gap of only 0.04 eV on a k-mesh through Γ, so a small shift of the bands can move charge between the layers. The strained Ge's own valence and conduction bands overlap slightly in r²SCAN. The atoms and the period were relaxed in r²SCAN from the ideal lattice's sites. No intermixed or stepped interface was tried, and there are no dislocations.", "definitions": "The segregation energy is that of the cell with N on the lowest site found at the interface, less that with it on the lowest found in one side's interior, both in place of Ge or Si. It is negative where the dopant prefers the interface, which reaches from about 5.0 Å under the boundary to 4.1 Å over it. The boundary is the height at which Si, below, meets Ge. The energies in sites count from that lowest site at the interface. Every cell is neutral and has one dopant, so in an interior too the dopants form a sheet. Its carriers can pass to the other side, 1 to 2 nm away, so that reference isn't a bulk crystal's at a set Fermi level. The shift is the rise that the dopant gives to the bands of Ge against those of Si, from the electrostatic potential at each side's deep atoms, followed along its slope to the boundary. Only one of the cell's two interfaces is doped. An offset is the edge of Ge less that of Si. N was also tried as an interstitial, with DFT only where the potential put that near the lowest. Sites that replace different atoms are compared at the chemical potentials that the crystals Si and Ge set.", "warnings": ["There is no value at a lower density, so how far the results are from a lone dopant's is untested.", "Some of these results are doubtful; see the notes after them."], "dopant_density_in_1e14_per_cm2": 1.59, "segregation_energy_eV": {"from the interior of Si": {"r2SCAN": -0.17, "HSE06": -0.17}, "from the interior of Ge": {"r2SCAN": -0.58, "HSE06": -0.59}}, "band_offset_shift_eV": {"r2SCAN": null, "HSE06": null}, "lowest_site_at_the_interface": {"relaxed_in": "r2SCAN", "place": "the first atomic layer of Si", "sort": "in place of Si", "height_over_the_boundary_A": -1.5, "neighbours": "3 Si at 1.83 to 1.85 Å", "replaces_atom": 79, "moved_off_that_site_A": 0.6, "moment_muB": {"r2SCAN": 0.9}}, "partition_energy_eV": {"inside Ge less inside Si": {"r2SCAN": 0.4, "HSE06": 0.42}}, "band_offsets_eV": {"r2SCAN": {"clean": {"valence": 0.85, "conduction": 0.02}}, "HSE06": {"clean": {"valence": 0.9, "conduction": -0.02}}}, "over_all_sorts_of_site_in_r2SCAN": {"lowest_sort": {"at the interface": "as an interstitial", "inside Si": "as an interstitial", "inside Ge": "in place of Ge"}, "segregation_energy_eV": {"from the interior of Si": -0.02, "from the interior of Ge": -0.84}, "band_offset_shift_eV": null}, "sites": [{"relaxed_in": "r2SCAN", "place": "the interior of Si", "sort": "as an interstitial", "height_over_the_boundary_A": -15.6, "neighbours": "3 Si at 1.74 to 1.77 Å", "largest_move_of_another_atom_A": 0.7, "counts_as_the_interface": false, "energy_eV": {"r2SCAN": -0.25}}, {"relaxed_in": "r2SCAN", "place": "the interior of Si", "sort": "in place of Si", "height_over_the_boundary_A": -14.4, "neighbours": "3 Si at 1.83 to 1.86 Å", "replaces_atom": 37, "moved_off_that_site_A": 0.6, "moment_muB": {"r2SCAN": 0.9}, "counts_as_the_interface": false, "energy_eV": {"r2SCAN": 0.21}}, {"relaxed_in": "r2SCAN", "place": "the interior of Si", "sort": "in place of Si", "height_over_the_boundary_A": -14.4, "neighbours": "3 Si at 1.84 to 1.85 Å", "replaces_atom": 37, "moved_off_that_site_A": 0.6, "moment_muB": {"r2SCAN": 0.9}, "counts_as_the_interface": false, "energy_eV": {"r2SCAN": 0.17, "HSE06": 0.17}}, {"relaxed_in": "r2SCAN", "place": "the fifth atomic layer of Si", "sort": "in place of Si", "height_over_the_boundary_A": -8.7, "neighbours": "3 Si at 1.83 to 1.85 Å", "replaces_atom": 55, "moved_off_that_site_A": 0.6, "moment_muB": {"r2SCAN": 0.9}, "counts_as_the_interface": false, "energy_eV": {"r2SCAN": 0.17}}, {"relaxed_in": "r2SCAN", "place": "the interface", "sort": "as an interstitial", "height_over_the_boundary_A": -5.6, "neighbours": "3 Si at 1.74 to 1.77 Å", "largest_move_of_another_atom_A": 0.7, "counts_as_the_interface": true, "energy_eV": {"r2SCAN": -0.25}, "band_offset_shift_eV": {"r2SCAN": null}}, {"relaxed_in": "r2SCAN", "place": "the third atomic layer of Si", "sort": "in place of Si", "height_over_the_boundary_A": -4.8, "neighbours": "3 Si at 1.83 to 1.85 Å", "replaces_atom": 67, "moved_off_that_site_A": 0.6, "moment_muB": {"r2SCAN": 0.9}, "counts_as_the_interface": true, "energy_eV": {"r2SCAN": 0.16}, "band_offset_shift_eV": {"r2SCAN": null}}, {"relaxed_in": "r2SCAN", "place": "the interface", "sort": "as an interstitial", "height_over_the_boundary_A": -3.6, "neighbours": "3 Si at 1.74 to 1.77 Å", "largest_move_of_another_atom_A": 0.7, "counts_as_the_interface": true, "energy_eV": {"r2SCAN": -0.27, "HSE06": -0.3}, "band_offset_shift_eV": {"r2SCAN": null, "HSE06": null}}, {"relaxed_in": "r2SCAN", "place": "the second atomic layer of Si", "sort": "in place of Si", "height_over_the_boundary_A": -2.9, "neighbours": "3 Si at 1.83 to 1.86 Å", "replaces_atom": 73, "moved_off_that_site_A": 0.6, "moment_muB": {"r2SCAN": 0.9}, "counts_as_the_interface": true, "energy_eV": {"r2SCAN": 0.16}, "band_offset_shift_eV": {"r2SCAN": null}}, {"relaxed_in": "r2SCAN", "place": "the second atomic layer of Si", "sort": "in place of Si", "height_over_the_boundary_A": -2.9, "neighbours": "3 Si at 1.83 to 1.84 Å", "replaces_atom": 73, "moved_off_that_site_A": 0.6, "moment_muB": {"r2SCAN": 0.9}, "counts_as_the_interface": true, "energy_eV": {"r2SCAN": 0.1, "HSE06": 0.09}, "band_offset_shift_eV": {"r2SCAN": null, "HSE06": null}}, {"relaxed_in": "r2SCAN", "place": "the first atomic layer of Si", "sort": "in place of Si", "height_over_the_boundary_A": -1.5, "neighbours": "3 Si at 1.83 to 1.85 Å", "replaces_atom": 79, "moved_off_that_site_A": 0.6, "moment_muB": {"r2SCAN": 0.9}, "counts_as_the_interface": true, "energy_eV": {"r2SCAN": 0.0, "HSE06": 0.0}, "band_offset_shift_eV": {"r2SCAN": null, "HSE06": null}}, {"relaxed_in": "r2SCAN", "place": "the first atomic layer of Ge", "sort": "in place of Ge", "height_over_the_boundary_A": 0.9, "neighbours": "1 Si at 1.89 Å and 3 Ge at 2.10 to 2.17 Å", "replaces_atom": 85, "counts_as_the_interface": true, "energy_eV": {"r2SCAN": 0.54}, "band_offset_shift_eV": {"r2SCAN": null}}, {"relaxed_in": "r2SCAN", "place": "the interior of Ge", "sort": "in place of Ge", "height_over_the_boundary_A": 13.3, "neighbours": "4 Ge at 2.05 to 2.11 Å", "replaces_atom": 121, "counts_as_the_interface": false, "energy_eV": {"r2SCAN": 0.58}}, {"relaxed_in": "r2SCAN", "place": "the interior of Ge", "sort": "in place of Ge", "height_over_the_boundary_A": 15.3, "neighbours": "4 Ge at 2.06 to 2.10 Å", "replaces_atom": 127, "counts_as_the_interface": false, "energy_eV": {"r2SCAN": 0.58, "HSE06": 0.59}}], "change_in_an_electrons_potential_energy": {"about": "In r²SCAN, with the dopant on that lowest site: the median over the other atoms in slices of 4 Å, against the deep atoms of Si.", "height_over_the_boundary_A": [-25, -21, -17, -13, -10, -6, -2, 2, 6, 10, 14, 18, 23, 27], "eV": [-0.05, -0.04, -0.02, 0.0, 0.02, 0.04, -0.08, 0.02, -0.02, -0.04, -0.06, -0.07, -0.07, -0.06]}, "why_null": ["For r²SCAN's shift, HSE06's shift, the shift over all sorts of site and a shift in sites: the doped cell has a partly filled band or bent bands, so that the shift depends on where it's read."], "structures": {"about": "Cartesian positions in Å, both relaxed in r²SCAN. The doped one has the lowest site at the interface, and began from PET-MAD's relaxed structure. Atoms count from 1.", "cell": [[6.668, 0.0, 0.0], [0.0, 9.4299, 0.0], [0.0, 0.0, 55.6069]], "boundary_z": 26.69, "clean": ["Si -0.008 0.008 0.714", "Si 2.214 3.151 0.714", "Si 4.436 6.295 0.714", "Si 4.455 8.639 0.714", "Si 0.010 2.352 0.714", "Si 2.232 5.495 0.714", "Si 1.113 8.643 2.623", "Si 3.336 2.357 2.623", "Si 5.559 5.500 2.623", "Si 3.331 0.003 2.623", "Si 5.554 3.147 2.623", "Si 1.109 6.290 2.623", "Si 4.445 8.645 4.545", "Si -0.001 2.358 4.545", "Si 2.222 5.502 4.545", "Si -0.001 0.001 4.545", "Si 2.222 3.145 4.545", "Si 4.444 6.288 4.545", "Si 3.334 0.001 6.469", "Si 5.557 3.144 6.469", "Si 1.111 6.287 6.470", "Si 1.111 8.645 6.469", "Si 3.333 2.359 6.469", "Si 5.556 5.502 6.469", "Si -0.001 0.000 8.394", "Si 2.222 3.144 8.394", "Si 4.445 6.287 8.394", "Si 4.444 8.645 8.394", "Si -0.001 2.358 8.394", "Si 2.222 5.501 8.394", "Si 1.110 8.644 10.318", "Si 3.333 2.358 10.318", "Si 5.556 5.501 10.318", "Si 3.333 0.000 10.319", "Si 5.556 3.143 10.319", "Si 1.111 6.287 10.319", "Si 4.444 8.644 12.243", "Si -0.001 2.357 12.243", "Si 2.222 5.501 12.243", "Si 0.000 0.000 12.243", "Si 2.223 3.144 12.243", "Si 4.445 6.287 12.243", "Si 3.333 0.000 14.168", "Si 5.556 3.143 14.168", "Si 1.110 6.286 14.168", "Si 1.110 8.644 14.168", "Si 3.332 2.357 14.168", "Si 5.555 5.501 14.168", "Si -0.001 0.000 16.092", "Si 2.222 3.143 16.092", "Si 4.445 6.287 16.092", "Si 4.444 8.644 16.092", "Si -0.001 2.357 16.092", "Si 2.222 5.501 16.092", "Si 1.110 8.644 18.017", "Si 3.333 2.357 18.017", "Si 5.555 5.500 18.017", "Si 3.333 0.000 18.017", "Si 5.556 3.143 18.016", "Si 1.111 6.286 18.017", "Si 4.444 8.644 19.941", "Si -0.001 2.357 19.941", "Si 2.221 5.500 19.941", "Si -0.001 -0.001 19.941", "Si 2.222 3.143 19.941", "Si 4.444 6.286 19.941", "Si 3.334 0.000 21.865", "Si 5.556 3.143 21.866", "Si 1.110 6.287 21.866", "Si 1.111 8.644 21.865", "Si 3.334 2.357 21.865", "Si 5.556 5.500 21.865", "Si -0.004 0.001 23.787", "Si 2.219 3.144 23.787", "Si 4.442 6.288 23.787", "Si 4.447 8.641 23.787", "Si 0.001 2.354 23.787", "Si 2.224 5.498 23.788", "Si 1.119 8.637 25.697", "Si 3.342 2.350 25.696", "Si 5.565 5.492 25.696", "Si 3.324 0.006 25.696", "Si 5.546 3.148 25.696", "Si 1.101 6.293 25.696", "Ge 4.414 8.664 27.679", "Ge -0.031 2.378 27.678", "Ge 2.192 5.520 27.678", "Ge 0.029 -0.022 27.678", "Ge 2.251 3.121 27.678", "Ge 4.474 6.265 27.678", "Ge 3.356 -0.017 29.737", "Ge 5.579 3.126 29.737", "Ge 1.133 6.270 29.737", "Ge 1.086 8.660 29.737", "Ge 3.309 2.374 29.737", "Ge 5.531 5.516 29.737", "Ge 0.020 -0.015 31.788", "Ge 2.242 3.128 31.788", "Ge 4.465 6.271 31.787", "Ge 4.422 8.659 31.788", "Ge -0.024 2.372 31.788", "Ge 2.199 5.515 31.788", "Ge 1.089 8.659 33.836", "Ge 3.311 2.373 33.836", "Ge 5.534 5.515 33.836", "Ge 3.354 -0.014 33.837", "Ge 5.576 3.128 33.837", "Ge 1.131 6.272 33.836", "Ge 4.422 8.659 35.885", "Ge -0.023 2.372 35.886", "Ge 2.199 5.515 35.885", "Ge 0.019 -0.015 35.885", "Ge 2.242 3.128 35.885", "Ge 4.465 6.272 35.885", "Ge 3.354 -0.015 37.935", "Ge 5.577 3.128 37.935", "Ge 1.131 6.272 37.934", "Ge 1.089 8.659 37.934", "Ge 3.311 2.372 37.935", "Ge 5.533 5.516 37.934", "Ge 0.020 -0.015 39.984", "Ge 2.243 3.128 39.984", "Ge 4.465 6.272 39.984", "Ge 4.423 8.659 39.984", "Ge -0.023 2.372 39.984", "Ge 2.199 5.515 39.984", "Ge 1.089 8.659 42.033", "Ge 3.311 2.372 42.033", "Ge 5.534 5.515 42.033", "Ge 3.354 -0.015 42.033", "Ge 5.577 3.128 42.033", "Ge 1.131 6.272 42.033", "Ge 4.423 8.659 44.082", "Ge -0.022 2.372 44.082", "Ge 2.200 5.516 44.082", "Ge 0.021 -0.015 44.083", "Ge 2.243 3.128 44.082", "Ge 4.466 6.272 44.082", "Ge 3.355 -0.015 46.131", "Ge 5.578 3.128 46.132", "Ge 1.132 6.272 46.132", "Ge 1.090 8.659 46.132", "Ge 3.312 2.372 46.131", "Ge 5.534 5.515 46.131", "Ge 0.022 -0.014 48.181", "Ge 2.244 3.128 48.180", "Ge 4.466 6.272 48.180", "Ge 4.424 8.659 48.180", "Ge -0.021 2.373 48.180", "Ge 2.201 5.516 48.180", "Ge 1.091 8.659 50.229", "Ge 3.313 2.373 50.229", "Ge 5.535 5.516 50.229", "Ge 3.356 -0.015 50.229", "Ge 5.579 3.128 50.229", "Ge 1.133 6.271 50.229", "Ge 4.422 8.661 52.279", "Ge -0.023 2.374 52.279", "Ge 2.199 5.518 52.279", "Ge 0.024 -0.016 52.279", "Ge 2.247 3.127 52.279", "Ge 4.469 6.270 52.279", "Ge 3.365 -0.020 54.339", "Ge 5.587 3.122 54.339", "Ge 1.142 6.266 54.339", "Ge 1.082 8.665 54.339", "Ge 3.305 2.379 54.339", "Ge 5.527 5.522 54.339"], "doped": ["Si -0.014 0.000 0.706", "Si 2.209 3.144 0.705", "Si 4.432 6.287 0.705", "Si 4.450 8.631 0.703", "Si 0.005 2.345 0.703", "Si 2.227 5.488 0.702", "Si 1.116 8.632 2.613", "Si 3.339 2.345 2.613", "Si 5.562 5.489 2.613", "Si 3.334 -0.009 2.617", "Si 5.557 3.135 2.616", "Si 1.112 6.278 2.616", "Si 4.455 8.629 4.538", "Si 0.010 2.343 4.537", "Si 2.233 5.486 4.536", "Si 0.010 -0.015 4.541", "Si 2.233 3.129 4.540", "Si 4.456 6.272 4.539", "Si 3.352 -0.019 6.467", "Si 5.575 3.124 6.467", "Si 1.129 6.268 6.465", "Si 1.128 8.625 6.464", "Si 3.351 2.339 6.463", "Si 5.574 5.482 6.463", "Si 0.026 -0.023 8.394", "Si 2.248 3.120 8.393", "Si 4.471 6.263 8.392", "Si 4.470 8.621 8.391", "Si 0.024 2.334 8.391", "Si 2.247 5.478 8.388", "Si 1.144 8.617 10.318", "Si 3.365 2.330 10.316", "Si 5.589 5.473 10.315", "Si 3.368 -0.028 10.321", "Si 5.589 3.115 10.321", "Si 1.144 6.259 10.317", "Si 4.486 8.612 12.245", "Si 0.038 2.326 12.245", "Si 2.262 5.469 12.239", "Si 0.042 -0.032 12.249", "Si 2.262 3.111 12.245", "Si 4.485 6.254 12.244", "Si 3.384 -0.036 14.176", "Si 5.603 3.107 14.175", "Si 1.158 6.250 14.166", "Si 1.160 8.609 14.174", "Si 3.379 2.321 14.169", "Si 5.603 5.465 14.166", "Si 0.060 -0.039 16.107", "Si 2.275 3.101 16.098", "Si 4.499 6.247 16.094", "Si 4.504 8.604 16.100", "Si 0.051 2.318 16.102", "Si 2.276 5.460 16.086", "Si 1.181 8.601 18.031", "Si 3.391 2.309 18.022", "Si 5.615 5.460 18.017", "Si 3.408 -0.050 18.036", "Si 5.611 3.102 18.031", "Si 1.171 6.244 18.009", "Si 4.531 8.594 19.966", "Si 0.054 2.311 19.958", "Si 2.288 5.451 19.923", "Si 0.085 -0.039 19.965", "Si 2.280 3.096 19.943", "Si 4.515 6.225 19.953", "Si 3.458 -0.032 21.906", "Si 5.623 3.039 21.916", "Si 1.172 6.253 21.827", "Si 1.209 8.606 21.894", "Si 3.377 2.328 21.882", "Si 5.635 5.419 21.874", "Si 0.260 -0.184 23.968", "Si 2.219 3.161 23.780", "Si 4.476 6.263 23.742", "Si 4.573 8.600 23.858", "Si 0.069 2.228 23.871", "Si 2.253 5.521 23.767", "N 1.390 8.463 25.179", "Si 3.265 2.267 25.654", "Si 5.635 5.594 25.651", "Si 3.013 -0.173 25.542", "Si 5.523 3.160 25.674", "Si 1.168 6.663 25.529", "Ge 4.162 8.671 27.593", "Ge -0.106 2.407 27.659", "Ge 2.132 5.672 27.540", "Ge -0.202 0.015 27.650", "Ge 2.152 3.219 27.562", "Ge 4.452 6.287 27.629", "Ge 3.167 0.060 29.669", "Ge 5.490 3.165 29.713", "Ge 1.085 6.325 29.665", "Ge 0.890 8.712 29.700", "Ge 3.203 2.464 29.649", "Ge 5.487 5.558 29.697", "Ge -0.120 0.028 31.781", "Ge 2.156 3.177 31.732", "Ge 4.393 6.328 31.734", "Ge 4.274 8.722 31.721", "Ge -0.111 2.413 31.756", "Ge 2.130 5.565 31.729", "Ge 0.975 8.697 33.815", "Ge 3.225 2.417 33.785", "Ge 5.457 5.569 33.789", "Ge 3.240 0.029 33.795", "Ge 5.490 3.178 33.801", "Ge 1.060 6.312 33.789", "Ge 4.326 8.699 35.843", "Ge -0.103 2.414 35.849", "Ge 2.127 5.554 35.842", "Ge -0.075 0.026 35.866", "Ge 2.165 3.166 35.845", "Ge 4.393 6.312 35.847", "Ge 3.273 0.019 37.902", "Ge 5.505 3.164 37.904", "Ge 1.063 6.305 37.898", "Ge 1.007 8.694 37.908", "Ge 3.238 2.407 37.896", "Ge 5.464 5.552 37.898", "Ge -0.050 0.015 39.962", "Ge 2.178 3.158 39.952", "Ge 4.403 6.302 39.953", "Ge 4.352 8.690 39.951", "Ge -0.088 2.403 39.952", "Ge 2.136 5.546 39.949", "Ge 1.028 8.684 42.008", "Ge 3.253 2.398 42.002", "Ge 5.477 5.542 42.003", "Ge 3.294 0.010 42.007", "Ge 5.520 3.154 42.007", "Ge 1.076 6.296 42.005", "Ge 4.371 8.680 44.056", "Ge -0.073 2.394 44.056", "Ge 2.150 5.537 44.055", "Ge -0.031 0.006 44.062", "Ge 2.193 3.149 44.058", "Ge 4.416 6.292 44.058", "Ge 3.311 0.001 46.111", "Ge 5.535 3.145 46.110", "Ge 1.090 6.288 46.110", "Ge 1.045 8.675 46.109", "Ge 3.269 2.389 46.107", "Ge 5.492 5.532 46.107", "Ge -0.015 -0.003 48.163", "Ge 2.209 3.140 48.162", "Ge 4.431 6.283 48.162", "Ge 4.387 8.671 48.159", "Ge -0.057 2.384 48.159", "Ge 2.166 5.528 48.159", "Ge 1.061 8.667 50.211", "Ge 3.284 2.380 50.210", "Ge 5.507 5.524 50.210", "Ge 3.328 -0.008 50.214", "Ge 5.551 3.135 50.213", "Ge 1.105 6.278 50.213", "Ge 4.401 8.664 52.264", "Ge -0.044 2.377 52.264", "Ge 2.179 5.520 52.263", "Ge 0.004 -0.014 52.267", "Ge 2.226 3.129 52.266", "Ge 4.449 6.273 52.266", "Ge 3.352 -0.023 54.328", "Ge 5.575 3.120 54.328", "Ge 1.129 6.264 54.328", "Ge 1.069 8.663 54.325", "Ge 3.292 2.377 54.325", "Ge 5.515 5.520 54.325"]}, "notes_on_the_results": {"warnings": ["At the interface r²SCAN puts N 0.27 eV lower as an interstitial, so the main values aren't those of its lowest site.", "Inside Si, r²SCAN puts N 0.42 eV lower as an interstitial, so the main value from there isn't counted from its lowest site."]}, "run_times": ["r²SCAN relaxation in our DFT code, 53 runs (168 to 169 atoms): 146 to 888 s each on 16 vCPUs (AMD EPYC, Intel Xeon).", "search of the dopant's sites with the learned potential PET-MAD (168 atoms): 590 s on 16 vCPUs (AMD EPYC).", "r²SCAN single point in our DFT code, 28 runs (2 to 169 atoms): 4 to 583 s each on 16 vCPUs (AMD EPYC, Intel Xeon).", "r²SCAN single point in our DFT code, 7 runs (168 to 169 atoms): 218 to 542 s each on 32 vCPUs (AMD EPYC).", "r²SCAN relaxation in our DFT code, 7 runs (168 atoms): 230 to 412 s each on 32 vCPUs (AMD EPYC).", "r²SCAN single point in our DFT code, 7 runs (168 atoms): 597 to 1,095 s each on 60 vCPUs (AMD EPYC, Intel Xeon).", "HSE06 single point in our DFT code, 12 runs (168 to 169 atoms): 93 to 508 s each on 32 vCPUs (AMD EPYC).", "HSE06 single point in our DFT code, 2 runs (2 atoms): 7 to 10 s each on 16 vCPUs (AMD EPYC).", "HSE06 single point in our DFT code, 3 runs (168 atoms): 7,039 to 15,318 s each on 60 vCPUs (Intel Xeon).", "r²SCAN band edges of a bulk crystal in our DFT code, 4 runs (2 atoms): 4 to 11 s each on 16 vCPUs (AMD EPYC).", "HSE06 single point in our DFT code (168 atoms): 231 s on 60 vCPUs (AMD EPYC).", "HSE06 band edges of a bulk crystal in our DFT code, 2 runs (2 atoms): 6 to 9 s each on 16 vCPUs (AMD EPYC)."]}